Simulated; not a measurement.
{"formula": "Cu2Ge(PO4)2(OH)2·4H2O", "space_group": "P2_1/c", "property": "effective masses", "method": {"name": "r²SCAN without spin–orbit coupling or phonons, as the bare bands' conductivity masses, averaged over each edge's carriers at 300 K", "program": "The DFT code and BoltzTraP2 26.3.1"}, "notes": ["A carrier's mass is the harmonic mean over directions.", "The distance to the next band is the least at one k-point, among the states within 0.1 eV of the edge.", "The moments are held in their order, which a real crystal may have lost at 300 K. Another order, even of nearly the same energy, can halve or double a heavy mass.", "Values are capped at 50 mₑ. A heavier mass is only rough, and the interpolation's noise can make it far too light.", "Coordinates of k are in the reciprocal axes of the conventional cell.", "The remaining notes are on the crystal's structure and ground state.", "r²SCAN can choose the wrong magnetic order, or give one to a crystal that really has none."], "caution": "Some of these results are doubtful; see the notes after them.", "values": {"electron_mass_mₑ": 23, "electron_masses_by_direction_mₑ": {"at 10° from the normal to the bc plane": 10, "at 10° from c": 35, "along b": "over 50"}, "electron_density_of_states_mass_mₑ": 14, "effective_density_of_conduction_states_at_300_K_per_cm3": 1.3e+21, "conduction_bottom_at": "zone-boundary point k = (0.5, 0.5, 0)", "distance_to_the_next_conduction_band_of_its_spin_eV": 0.0, "hole_mass_mₑ": 27, "hole_masses_by_direction_mₑ": {"along b": 9.7, "at 4° from c": "over 50", "at 4° from the normal to the bc plane": "over 50"}, "hole_density_of_states_mass_mₑ": 20, "effective_density_of_valence_states_at_300_K_per_cm3": 2.2e+21, "valence_top_at": "zone-boundary point k = (0.5, 0, 0)", "distance_to_the_next_valence_band_of_its_spin_eV": 0.0}, "structure": {"cell": {"a": 5.088, "b": 8.466, "c": 13.275, "beta": 111.08}, "sites": [["Cu", "4e", 0.0296, 0.0531, 0.2663], ["Ge", "2a", 0, 0, 0], ["H", "4e", 0.0075, 0.1308, 0.4413], ["H", "4e", 0.2661, 0.7355, 0.8861], ["H", "4e", 0.2971, 0.5828, 0.1294], ["H", "4e", 0.353, 0.0418, 0.1689], ["H", "4e", 0.4563, 0.7002, 0.8211], ["P", "4e", 0.3989, 0.173, 0.901], ["O", "4e", 0.0978, 0.5513, 0.1106], ["O", "4e", 0.1506, 0.0665, 0.1427], ["O", "4e", 0.1979, 0.1681, 0.9652], ["O", "4e", 0.2633, 0.6939, 0.8173], ["O", "4e", 0.2965, 0.6485, 0.5173], ["O", "4e", 0.3314, 0.0441, 0.8151], ["O", "4e", 0.3813, 0.1604, 0.354]], "relaxed_in": "r²SCAN", "starting_structure": "a calculated one from the Materials Project"}, "ground_state": {"method": "r²SCAN", "program": "dft", "energy_above_hull_meV_per_atom": 0, "magnetic_order": "antiferromagnetic", "kind_of_order_is_decided_in_this_method": false}, "notes_on_the_results": {"notes": ["The conduction band comes within 0.02 eV of its bottom at the zone-boundary point k = (0.5, 0, 0) too.", "Electrons, whose edge lies at the zone-boundary point k = (0.5, 0.5, 0): 10.0 mₑ at 10° from the normal to the bc plane, 35.2 at 10° from c and 1900 along b, with a harmonic mean of 23.3. Their band comes within 0.02 eV of that edge at the zone-boundary point k = (0.5, 0, 0), where the gap counts as direct. Their density-of-states mass, with all bands and valleys, is 14.0 mₑ. At the edge's own wavevector, the next band of its spin lies 0.04 eV higher. Among the states within 0.1 eV of the edge, that vertical distance falls to zero.", "Holes, whose edge lies at the zone-boundary point k = (0.5, 0, 0): 9.73 mₑ along b, 240 at 4° from c and 450 at 4° from the normal to the bc plane, with a harmonic mean of 27.5. Their density-of-states mass, with all bands and valleys, is 19.9 mₑ. At the edge's own wavevector, the next band of its spin lies 0.01 eV lower. Among the states within 0.1 eV of the edge, that vertical distance falls to zero.", "HSE06 puts the valence top at Γ, so the holes' masses may differ from these.", "The gap of these bands, 1.79 eV, is well under HSE06's, 4.65, but HSE06 can overstate the gaps of such compounds, so either may be the nearer.", "A check of the slopes at some points suggests that the interpolation makes the electrons about 8% too heavy.", "The remaining notes are on the crystal's structure and ground state.", "The magnetic order is undecided, since the lowest states are too close to rank with confidence.", "The gap depends on the order: in r²SCAN and on the same k-points, another state, with a net moment of 1.0 μB per formula unit, has a gap that is 0.23 eV narrower.", "Without a U, the gap in r²SCAN of a compound with moments on an open d shell can be several times too narrow."], "on_the_method": {"known_error": "We have no test on magnets or on bands as narrow as its electrons' and holes', whose masses depend strongly on the functional, and whose real carriers often hop as small polarons."}}, "run_times": {"this_property": ["r²SCAN single point with band energies, 4 runs (58 atoms, 72 k-points, spin-polarised): from 97 s (bands at 36 k-points) to 8.6 min (bands at 320 k-points) on 16 vCPUs (AMD EPYC), summing to 22 min.", "BoltzTraP2, band interpolation and Boltzmann transport (58 atoms, 12 bands, 119 irreducible k-points): 4 s on 4 vCPUs (Intel Xeon).", "Together these used 5.9 vCPU-hours."]}}